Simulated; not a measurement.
{"material": "amorphous Zr₅₇Hf₃₃Nb₁₀ oxide", "nominal_atomic_percent": {"Hf": 10.82, "Nb": 3.28, "O": 67.21, "Zr": 18.69}, "how_its_cells_were_made": "The learned potential PET-MAD-S 1.6 cooled 6 melts of about 99 atoms (starting temperature 4200 to 4500 K) at 92 to 99 K/ps, with its pressure corrected to DFT's, to 45% of their starting temperature, and then to 300 K in a few ps. VASP, in r²SCAN+rVV10 without spin, then relaxed each glass's atoms and volume at 0 K. Springs kept the hot anions from pairing. So fast a quench leaves more disorder than a real glass has, and the composition may really crystallise or unmix.", "cells": 6, "density": {"method": "The volume that VASP's r²SCAN+rVV10 gave after the learned potential's quench.", "known_error": "It was 4% from the measured density (root mean square) in 45 oxide glasses and dense films.", "g_per_cm3": 6.56}, "thermal_conductivity": {"method": "Calculated by the harmonic theory of Allen and Feldman, in r²SCAN+rVV10 without spin, by our plane-wave PAW DFT code. That relaxed each cell's atoms again at its volume, to 0.003 eV/Å, and found its force constants by perturbation theory, at 500 eV and Γ. They were interpolated to 4×4×4 wavevectors, with the long-ranged forces of the Born charges. A mode's diffusivity sums its couplings to the others by the heat flux, and we gave that sum's delta function a Gaussian's standard deviation of 1.1 to 1.2 meV, which is four spacings of the lower half of the modes. The modes have Bose–Einstein statistics, and the structure is frozen at every temperature. Anharmonicity, the long free paths of sound waves, any electrons' heat and a film's interfaces are left out.", "known_error": "It usually reads low, and it failed its check on films. For about 55 bulk oxide glasses at room temperature, it gave a median 0.8 of the measured value, and 0.65 to 1.1 for eight in ten. About a quarter of those were measured as diffusivities, which we multiplied by our own heat capacities. For 19 oxide and nitride films the median was 0.8 too, but that range was 0.5 to 1.6, and it predicted the changes between one laboratory's films no better than assuming none. In–Zn and In–Ga–Zn oxides read 0.45 to 0.75, and no oxide of Hf or Zr could be checked. Other temperatures are nearly unchecked, and the cold values can be much lower still, as Si₃N₄'s was at 100 K.", "numerical_tests": "In tests on three to fourteen oxide cells each, other k-points, a higher cutoff or HSE06 moved the value at 300 K by under 2%. Twice the atoms moved Al₂O₃'s by 2%, and SiO₂'s by −1 ± 8%. VASP's force constants, with our own sum, agreed within 3% in two cells.", "at_300_k_w_per_m_k": 0.906, "its_standard_error_over_the_cells": 0.02, "by_cell_at_300_k_w_per_m_k": {"1": 0.913, "2": 0.934, "3": 0.902, "4": 0.844, "5": 0.959, "6": 0.887}, "thermal_diffusivity_at_300_k_mm2_per_s": 0.367, "by_temperature_w_per_m_k": {"100 K": 0.429, "150 K": 0.609, "200 K": 0.743, "250 K": 0.838, "300 K": 0.906, "400 K": 0.992, "500 K": 1.04, "600 K": 1.07}}, "minimum_thermal_conductivity": {"method": "Cahill and Pohl's formula, for comparison, with the speeds of sound from Voigt's averages of VASP's r²SCAN+rVV10 elastic constants. For those a learned potential proposed how the ions follow a strain.", "known_error": "For about 75 oxides and nitrides, the value at 300 K was a median 1.0 times the measured one, and 0.7 to 1.6 for eight in ten. Such cells' Young's moduli average about a fifth under the measured ones, so the speeds are probably a tenth low.", "longitudinal_and_transverse_speeds_km_per_s": [5.29, 2.74], "at_300_k_w_per_m_k": 0.97, "at_high_temperature_w_per_m_k": 1.1}, "thermodynamics": {"method": "Our harmonic sums over the same r²SCAN+rVV10 modes of our DFT code, at constant volume.", "known_error": "They weren't checked against measurements. They leave out anharmonicity, expansion, the glass transition and the configurational entropy.", "heat_capacity_j_per_g_k": {"100 K": 0.15, "150 K": 0.231, "200 K": 0.295, "250 K": 0.342, "300 K": 0.376, "400 K": 0.42, "500 K": 0.444, "600 K": 0.459}, "vibrational_entropy_at_300_k_j_per_k_and_mole_of_atoms": 19.3, "zero_point_energy_mev_per_atom": 68.5}, "vibrations": {"method": "Our sums over the same harmonic r²SCAN+rVV10 modes and Allen–Feldman diffusivities of our DFT code, with the cells pooled. A participation ratio is 1 where all atoms share a mode's energy equally.", "known_error": "They weren't checked against measurements. In four cells of various glasses, VASP's wavenumbers agreed within about 5 cm⁻¹ (root mean square). So small a cell describes the lowest band poorly, and overstates a localised mode's participation ratio.", "columns": ["per cent of the modes", "their mean diffusivity in mm²/s", "per cent of the conductivity at 300 K", "their mean participation ratio at Γ", "per cent of the infrared intensity at Γ, by the Born charges of every cell"], "by_wavenumber_per_cm": {"0 to 50": [1.4, 0.963, 4.9, 0.19, 0.1], "50 to 100": [6.4, 0.548, 12.6, 0.23, 0.8], "100 to 150": [8.9, 0.435, 13.6, 0.28, 1.6], "150 to 200": [8.9, 0.392, 11.9, 0.37, 3.7], "200 to 250": [8.9, 0.353, 10.3, 0.4, 6.6], "250 to 300": [8.4, 0.319, 8.4, 0.41, 9.8], "300 to 350": [7.7, 0.307, 7.0, 0.42, 13.5], "350 to 400": [7.7, 0.321, 6.8, 0.4, 15.5], "400 to 450": [7.4, 0.322, 6.2, 0.37, 10.8], "450 to 500": [7.3, 0.306, 5.3, 0.34, 10.1], "500 to 550": [6.4, 0.281, 3.9, 0.3, 8.4], "550 to 600": [5.1, 0.278, 2.8, 0.29, 6.6], "600 to 650": [3.9, 0.302, 2.1, 0.29, 4.5], "650 to 700": [3.0, 0.308, 1.5, 0.28, 2.9], "700 to 750": [3.1, 0.3, 1.3, 0.26, 1.6], "750 to 800": [2.8, 0.257, 0.9, 0.18, 1.8], "800 to 850": [1.7, 0.147, 0.3, 0.09, 1.2], "850 to 900": [0.6, 0.115, 0.1, 0.06, 0.6], "900 to 950": [0.1, 0.095, 0.0, 0.05, 0.2]}}, "dielectric_response": {"method": "Perturbation theory in r²SCAN+rVV10 by our DFT code, on a shifted 2×2×2 mesh, with the ions' part from the harmonic modes at Γ. One soft mode can dominate that part in a cell, so these are medians over every cell.", "known_error": "These weren't themselves checked against measurements. In 356 oxide cells both constants were a median 2% above those of a method in VASP, whose static constant erred by about 25% against measured oxides. That one was 1.6 to 1.8 times too high for five of nine films with much La or Zr, and only 0.4 to 0.6 of the four highest measured constants, those of Nb₂O₅, SrTa₂O₆, LaLuO₃ and a bismuth borate.", "electronic_dielectric_constant": 4.6, "static_dielectric_constant": 22.2, "mean_born_charges_e": {"Hf": 5.09, "Nb": 5.72, "O": -2.54, "Zr": 5.19}}, "run_times": ["r²SCAN+rVV10 relaxation, perturbation theory with a field and Allen–Feldman sums in our DFT code, 6 runs (97 to 104 atoms): 567 to 777 s each on 16 vCPUs (AMD EPYC)."]}